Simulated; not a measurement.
{"formula": "Au8AlSn2", "space_group": "C2/m", "property": "Mössbauer parameters", "of": {"nucleus": "119Sn"}, "method": {"name": "r²SCAN", "program": "dft", "known_error": "In our tests its isomer shifts missed 27 measured ones by 0.12 mm/s on average, and its splittings were typically a quarter off, and too large for tin(II)."}, "notes": ["The parameters are for atoms at rest. Velocities are for the γ ray of 23.87 keV. The splitting has the sign of eQVzz, for the excited level's tabulated quadrupole moment Q of −132 mb (Stone, IAEA, INDC(NDS)-0833, 2021).", "The isomer shift is against CaSnO₃ or SnO₂, from the density at the nucleus by a straight line that is fitted to the measured shifts of 27 sites. How well it ranks similar crystals hasn't been tested.", "Spin–orbit coupling is left out, which can move the gradients at and beside Au and Sn. In our tests it moved some heavy elements' by next to nothing, and Bi's in Bi₂Se₃ by over half."], "structure": {"cell": {"a": 14.149, "b": 4.23, "c": 7.366, "beta": 100.13}, "sites": [["Au", "4i", 0.1249, 0, 0.7839], ["Au", "4i", 0.1515, 0, 0.2882], ["Au", "4i", 0.3156, 0, 0.9551], ["Au", "4i", 0.4899, 0, 0.7824], ["Al", "2a", 0, 0, 0], ["Sn", "4i", 0.3461, 0, 0.4503]], "relaxed_in": "r²SCAN", "starting_structure": "a calculated one from the Alexandria database"}, "values": {"sites": {"Sn": {"isomer_shift_mm_per_s": 2.27, "quadrupole_splitting_mm_per_s": -0.6, "Vzz_1e21_V_per_m2": 7.17, "asymmetry": 0.23, "Vzz_axis": "towards a neighbouring Au"}}}, "ground_state": {"method": "r²SCAN", "program": "dft", "energy_above_hull_meV_per_atom": 63, "magnetic_order": "none"}, "notes_on_the_results": {"notes": ["By Löwdin's projections, Sn's valence shell holds 1.69 s and 2.75 p electrons, of which the p orbital along the axis of Vzz holds 0.87 electrons, and the two across it 0.94 each on average. These counts move charge from anions to cations, so they compare only between sites with like neighbours, and to about 0.03 electron. In our tests an imbalance of under 0.2 electron followed the gradient poorly. In a few test crystals an s electron was worth about +3.6 mm/s of shift, and a p electron −0.4."]}, "run_times": {"this_property": ["r²SCAN single point with electric field gradients, 2 runs (11 atoms): 9 s (432 k-points) and 36 s (972 k-points) on 16 vCPUs.", "r²SCAN single point (11 atoms, 432 k-points): 14 s on 16 vCPUs (AMD EPYC).", "Together these used 16 vCPU-minutes."]}}